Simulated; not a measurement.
{"formula": "Sb2O2S", "space_group": "P2_1/m", "property": "spin–orbit splittings at the band edges", "method": {"name": "r²SCAN with spin–orbit coupling", "program": "dft", "known_error": "In our tests on 11 semiconductors with no atom heavier than tellurium, r²SCAN's split-off energies were typically 5% under the measured ones (in Carrier and Wei, arXiv:cond-mat/0403409), while its gaps are usually too narrow, and its spin splittings have had only one test against measurement (Sakano et al., arXiv:1205.3005)."}, "notes": ["The bands, and so the gap, were made self-consistent with spin–orbit coupling, with no atom moved.", "The crystal has an inversion, which with time reversal keeps every level twofold, so no band's spins are split.", "Coordinates of k are in the reciprocal axes of the conventional cell.", "The remaining notes are on the crystal's structure and ground state.", "The gap in r²SCAN+rVV10 is typically 20 to 30% too narrow, by our tests."], "structure": {"cell": {"a": 5.686, "b": 3.469, "c": 10.946, "beta": 101.26}, "sites": [["Sb", "2e", 0.0136, 0.25, 0.3105], ["Sb", "2e", 0.7531, 0.25, 0.9357], ["O", "2e", 0.1034, 0.25, 0.9349], ["O", "2e", 0.2408, 0.25, 0.1894], ["S", "2e", 0.7515, 0.25, 0.565]], "relaxed_in": "r²SCAN+rVV10", "starting_structure": "a calculated one from the Alexandria database"}, "values": {"r²SCAN_gap_without_the_coupling_eV": 2.44, "r²SCAN_gap_with_the_coupling_eV": 2.42, "valence_top_at": "Γ", "conduction_bottom_at": "near k = (0, 0.39, 0.5)", "valence_spin_splitting_meV": 0, "valence_spin_splitting_coefficient_α_eV_Å": 0, "conduction_spin_splitting_meV": 0, "conduction_spin_splitting_coefficient_α_eV_Å": 0}, "ground_state": {"method": "r²SCAN+rVV10", "program": "dft", "energy_above_hull_meV_per_atom": 117, "magnetic_order": "none"}, "notes_on_the_results": {"notes": ["Without the coupling, neither edge is a threefold level that lies clear of the other bands, so no split-off energy is given.", "The remaining notes are on the crystal's structure and ground state.", "Another structure of this formula, one built by analogy with a form of Bi₂O₂S, in space group Pnnm, whose strongest bonds, judged by their lengths, form a three-dimensional network, lies 28 meV per atom below the crystal."]}, "run_times": {"this_property": ["r²SCAN single point, 2 runs (10 atoms): 7 s (48 k-points) and 15 s (210 k-points) on 4 vCPUs (AMD EPYC).", "r²SCAN single point with band energies (10 atoms, 48 k-points, bands at 113 k-points): 9 s on 16 vCPUs (AMD EPYC).", "r²SCAN single point with band energies, 2 runs (10 atoms, 48 k-points): 9 s (bands at 15 k-points) and 10 s (bands at 32 k-points) on 4 vCPUs (AMD EPYC).", "r²SCAN+SOC single point with band energies (10 atoms, 48 k-points, with a search for the band edges over many further k-points): 10 s on 16 vCPUs (Intel Xeon).", "Together these used 7.8 vCPU-minutes."]}}